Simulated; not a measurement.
{"material": "Ru(0001) on CaO(001) (rock salt structure)", "family": "metal films on oxides and halides", "design": {"metal": "Ru(0001)", "substrate": "CaO(001)"}, "interface": "Ru(0001) on CaO(001) (rock salt structure)", "metal_structure": "hcp", "model": "A clean film on a clean face, at 0 K. It is strained to a common cell with at least six of its atoms to a layer, and never to a smaller one or a multiple of that, even where the two lattices match, so it usually meets the face at many different sites. The work of adhesion is the work to part them, or twice the metal's surface energy if that is less. The contact angle follows from it by the Young–Dupré equation.", "method": "r²SCAN+rVV10 with PAW at 450 eV, in the DFT code. The learned potential PET-MAD searched for the face's reconstruction and the film's placing, and DFT relaxed the lowest that it found, with the ceramic's lower half held and the film's outer layers rigid. There is no dipole correction. Each material's crystal and surface energy, and an insulator's band edges, were calculated once beforehand, and aren't among this design's timed runs.", "check_against_measurements": {"summary": "The work of adhesion was compared with published wetting, mostly read at second hand (Harding 1970, Ogino 1973, Li 1992, Gladkikh 2015, and others). Nearly all is of liquid drops, whose works were divided by 0.78, the median ratio of the liquids' measured tensions to the calculated surface energies. On 46 pairs, changes were 0.73 J/m² off, against 0.84 for predicting none, but changes of substrate alone were no better than predicting none, and Fe, Co and Ni on silica came out about 1 J/m² too low. So the least change is supported only for a change of metal. A single contact angle, fitted to all pairs, does better, at 0.60. Pairs that reacted in the laboratory were left out, though some are allowed here, such as Ti on MgO. The angle was not scored, and the height and the barrier are unchecked. Three pairs that were found later, on Y₂O₃ and BaTiO₃, were missed by 0.4 to 0.6 J/m², and leave those figures nearly as they are. Only 16 of the listed crystals were compared, so the rest are unchecked, as are films of Sb, Bi and compounds.", "properties": {"work of adhesion": {"bar": "missed, with an error in a change of 0.73 J/m² where at most 0.45 was allowed, and 73% of signs right where 80% were needed", "least_change_taken_as_resolved": "0.8 J/m²"}}, "failed": {"a work of adhesion's change between two substrates": "an error in a change of 0.68 J/m², against a bar of 0.45 and 0.60 for predicting no change"}}, "work_of_adhesion_J_per_m2": 1.05, "work_to_part_J_per_m2": 1.05, "work_to_part_before_sides_relax_J_per_m2": 1.31, "work_to_part_by_PET_MAD_J_per_m2": 0.65, "given_back_as_sides_relax_J_per_m2": {"film": 0.22, "ceramic": 0.04}, "contact_angle_degrees": 132, "metal_surface_energy_J_per_m2": 3.24, "ceramic_surface_energy_mean_of_both_faces_J_per_m2": 0.93, "first_layer_above_highest_ceramic_atom_angstrom": 2.57, "first_layer_to_nearest_ceramic_atom": {"Ru–Ca": {"least_angstrom": 2.82, "mean_angstrom": 3.05, "film_atoms": 9, "film_atoms_near_the_least": 7, "near_means_within_angstrom": 0.35}, "Ru–O": {"least_angstrom": 2.39, "mean_angstrom": 3.0, "film_atoms": 9, "film_atoms_near_the_least": 3, "near_means_within_angstrom": 0.35}}, "in_the_top_angstrom_of_a_cell_of_the_bare_face": "1 Ca and 1 O", "area_angstrom2": 57.1, "film_principal_strains": [0.0237, -0.0149], "angle_as_laid_between_film_shortest_in_plane_bond_and_face_shortest_repeat_degrees": 15.9, "k_mesh": [5, 2, 1], "electron_barrier_with_HSE06_edges_eV": 2.6, "ceramic_HSE06_gap_on_its_mesh_eV": 5.31, "barrier_range_over_the_middle_atoms_eV": 0.44, "barrier_definition": "The bulk's HSE06 conduction edge, lined up on the electrostatic potential at the slab's middle atoms, less the slab's r²SCAN+rVV10 Fermi level. The range is the span of those atoms' line-ups. That span is between single sites of a thin, relaxed slab, and isn't the mean's error. In 173 test designs the innermost atoms alone moved the mean by at most about 0.25 eV.", "bulk_HSE06_and_r2SCAN_edges_seconds_on_16_CPUs": 8, "structure_relaxed_by_PET_MAD": {"cell_angstrom": [[3.38, 3.38, 0.0], [-6.76, 10.139, 0.0], [0.0, 0.0, 27.259]], "elements": ["Ca", "Ca", "Ca", "Ca", "Ca", "O", "O", "O", "O", "O", "Ca", "Ca", "Ca", "Ca", "Ca", "O", "O", "O", "O", "O", "Ca", "Ca", "Ca", "Ca", "Ca", "O", "O", "O", "O", "O", "Ca", "Ca", "Ca", "Ca", "Ca", "O", "O", "O", "O", "O", "Ru", "Ru", "Ru", "Ru", "Ru", "Ru", "Ru", "Ru", "Ru", "Ru", "Ru", "Ru", "Ru", "Ru", "Ru", "Ru", "Ru", "Ru", "Ru", "Ru", "Ru", "Ru", "Ru", "Ru", "Ru", "Ru", "Ru", "Ru", "Ru", "Ru", "Ru", "Ru", "Ru", "Ru", "Ru", "Ru"], "positions_angstrom": [[-1.69, 8.449, 5.5], [-5.07, 8.449, 5.5], [-5.07, 11.829, 5.5], [1.69, 5.069, 5.5], [-1.69, 5.069, 5.5], [-3.38, 10.139, 5.522], [-3.38, 13.518, 5.522], [0.0, 3.379, 5.522], [-0.0, 6.759, 5.522], [-3.38, 6.759, 5.522], [-3.38, 6.76, 7.859], [-3.38, 10.139, 7.859], [0.0, 0.0, 7.859], [0.0, 3.38, 7.859], [0.0, 6.76, 7.859], [-1.69, 8.45, 7.859], [-5.07, 8.45, 7.859], [1.69, 1.69, 7.859], [1.69, 5.07, 7.859], [-1.69, 5.07, 7.859], [-1.688, 8.448, 10.269], [-5.07, 8.449, 10.255], [1.69, 1.691, 10.261], [1.691, 5.069, 10.259], [-1.691, 5.072, 10.265], [-3.384, 10.142, 10.297], [3.379, 3.384, 10.273], [0.015, 3.366, 10.284], [-0.014, 6.776, 10.281], [-3.375, 6.758, 10.277], [-3.378, 6.762, 12.679], [-3.378, 10.139, 12.701], [-6.757, 10.141, 12.674], [-0.007, 3.392, 12.678], [0.011, 6.754, 12.677], [-1.658, 8.426, 12.801], [-5.082, 8.453, 12.532], [-5.082, 11.85, 12.843], [1.725, 5.036, 12.573], [-1.722, 5.107, 12.614], [-0.345, 3.696, 15.517], [-1.13, 1.141, 15.355], [1.588, 1.802, 15.162], [-2.13, 5.524, 15.322], [-2.947, 2.925, 15.505], [-4.121, 7.495, 15.454], [-1.494, 8.265, 15.2], [-5.913, 9.291, 15.43], [-3.354, 10.066, 15.533], [-0.711, 5.226, 17.52], [-1.436, 2.572, 17.53], [1.219, 3.315, 17.442], [-2.543, 7.09, 17.398], [-3.339, 4.498, 17.426], [-4.454, 8.97, 17.544], [-5.178, 6.315, 17.486], [0.438, 0.73, 17.396], [-3.724, 11.625, 17.477], [-0.326, 3.703, 19.632], [-1.077, 1.074, 19.632], [1.552, 1.825, 19.632], [-2.203, 5.58, 19.632], [-2.954, 2.952, 19.632], [-4.081, 7.458, 19.632], [-1.452, 8.209, 19.632], [-5.959, 9.336, 19.632], [-3.33, 10.087, 19.632], [-0.701, 5.205, 21.76], [-1.452, 2.576, 21.76], [1.176, 3.327, 21.76], [-2.579, 7.082, 21.76], [-3.33, 4.454, 21.76], [-4.456, 8.96, 21.76], [-5.208, 6.331, 21.76], [0.425, 0.698, 21.76], [-3.706, 11.589, 21.76]]}, "structure_relaxed_by_DFT": {"cell_angstrom": [[3.38, 3.38, 0.0], [-6.76, 10.139, 0.0], [0.0, 0.0, 27.259]], "elements": ["Ca", "Ca", "Ca", "Ca", "Ca", "O", "O", "O", "O", "O", "Ca", "Ca", "Ca", "Ca", "Ca", "O", "O", "O", "O", "O", "Ca", "Ca", "Ca", "Ca", "Ca", "O", "O", "O", "O", "O", "Ca", "Ca", "Ca", "Ca", "Ca", "O", "O", "O", "O", "O", "Ru", "Ru", "Ru", "Ru", "Ru", "Ru", "Ru", "Ru", "Ru", "Ru", "Ru", "Ru", "Ru", "Ru", "Ru", "Ru", "Ru", "Ru", "Ru", "Ru", "Ru", "Ru", "Ru", "Ru", "Ru", "Ru", "Ru", "Ru", "Ru", "Ru", "Ru", "Ru", "Ru", "Ru", "Ru", "Ru"], "positions_angstrom": [[-1.69, 8.449, 5.5], [-5.07, 8.449, 5.5], [-5.07, 11.829, 5.5], [1.69, 5.069, 5.5], [-1.69, 5.069, 5.5], [-3.38, 10.139, 5.522], [-3.38, 13.518, 5.522], [0.0, 3.379, 5.522], [0.0, 6.759, 5.522], [-3.38, 6.759, 5.522], [-3.38, 6.76, 7.859], [-3.38, 10.139, 7.859], [0.0, 0.0, 7.859], [0.0, 3.38, 7.859], [0.0, 6.76, 7.859], [-1.69, 8.45, 7.859], [-5.07, 8.45, 7.859], [1.69, 1.69, 7.859], [1.69, 5.07, 7.859], [-1.69, 5.07, 7.859], [-1.694, 8.444, 10.267], [-5.076, 8.445, 10.244], [1.684, 1.686, 10.263], [1.686, 5.063, 10.259], [-1.698, 5.068, 10.261], [-3.389, 10.138, 10.282], [3.372, 3.378, 10.272], [-0.002, 3.372, 10.287], [-0.006, 6.756, 10.284], [-3.382, 6.752, 10.272], [-3.392, 6.756, 12.641], [-3.386, 10.128, 12.652], [-6.765, 10.128, 12.642], [-0.013, 3.375, 12.655], [-0.01, 6.753, 12.653], [-1.676, 8.415, 12.709], [-5.092, 8.449, 12.551], [-5.098, 11.835, 12.772], [1.721, 5.016, 12.616], [-1.744, 5.103, 12.644], [-0.341, 3.706, 15.46], [-1.146, 1.137, 15.294], [1.574, 1.798, 15.16], [-2.143, 5.516, 15.268], [-2.943, 2.934, 15.451], [-4.125, 7.494, 15.406], [-1.495, 8.248, 15.2], [-5.913, 9.282, 15.379], [-3.34, 10.077, 15.472], [-0.698, 5.225, 17.438], [-1.431, 2.583, 17.444], [1.216, 3.325, 17.394], [-2.546, 7.089, 17.367], [-3.33, 4.493, 17.388], [-4.436, 8.982, 17.456], [-5.184, 6.329, 17.425], [0.437, 0.726, 17.358], [-3.71, 11.617, 17.414], [-0.314, 3.711, 19.528], [-1.065, 1.082, 19.528], [1.563, 1.833, 19.528], [-2.192, 5.588, 19.528], [-2.943, 2.96, 19.528], [-4.07, 7.466, 19.528], [-1.441, 8.217, 19.528], [-5.947, 9.344, 19.528], [-3.319, 10.095, 19.528], [-0.69, 5.213, 21.656], [-1.441, 2.584, 21.656], [1.188, 3.335, 21.656], [-2.568, 7.09, 21.656], [-3.319, 4.462, 21.656], [-4.445, 8.968, 21.656], [-5.196, 6.339, 21.656], [0.437, 0.706, 21.656], [-3.694, 11.597, 21.656]]}, "run_times": ["search of a film's placings with PET-MAD (76 atoms): 55 s on 16 vCPUs (AMD EPYC).", "r²SCAN+rVV10 relaxation of a slab, 5 runs (36 to 76 atoms): 51 to 126 s each on 16 vCPUs (AMD EPYC, Intel Xeon).", "r²SCAN+rVV10 levels of a slab (76 atoms): 40 s on 16 vCPUs (AMD EPYC)."]}